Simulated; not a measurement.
{"formula": "LaCuHf2N4", "space_group": "Cmcm", "property": "point defect", "of": {"defect": "Al on Hf's site"}, "method": {"name": "r²SCAN supercell at one k-point, searched from several starting structures in PBEsol, corrected for its size, and set against HSE06's band edges", "program": "VASP 6.6.1, with our DFT code for the band edges and the permittivity, and pydefect 0.10.1 for the correction", "known_error": "Twenty-four acceptors' levels were 0.26 eV from measured ones on average, and mostly too deep; formation energies were 0.5 eV off for Schottky and Frenkel pairs, nearly all in halides, and a like calculation of neutral oxygen vacancies was 0.8 eV off."}, "notes": ["Charges from +1 to −1 were calculated, in a supercell of 80 atoms whose images lie 9.9 Å apart. There, at one mean-value k-point, away from Γ, VASP relaxed eight defect structures with PBEsol, and then, with r²SCAN, the best at each charge that the defect held. A relaxation stops, often at its first step in the second functional, once it is predicted to gain under 4 meV more in the first or 8 meV in the second, and that gain is counted. One that runs out of steps may have up to 50 meV left. The size correction (after Kumagai and Oba) uses a static permittivity of 37 to 90 by axis, from our DFT code's perturbation theory with r²SCAN. That functional gives this crystal a direct gap of only 0.50 eV, so the permittivity is a rough one, from a coarse k-mesh that avoids the points of high symmetry.", "Only the nearest neighbours are listed, so longer bonds may be left out."], "caution": "Some of these results are doubtful; see the notes after them.", "values": {"host_band_gap_eV": 1.01, "stable_charges": [0, -1], "transition_levels": [{"charges": "0/-1", "above_valence_band_eV": 0.0, "below_conduction_band_eV": 1.0, "kind": "shallow acceptor"}], "formation_energy_with_fermi_level_at_valence_band_top_eV": {"0": 3.12, "-1": 3.12}, "formation_energy_with_fermi_level_in_mid_gap_eV": 2.62, "growth_for_these_energies": {"chemical_potentials_from_elements_at_0_K_eV": {"Al": -3.29, "Hf": -4.55}, "in_equilibrium_with": ["the phases into which the crystal would decompose, in its place", "solid LaN₂ from OQMD", "solid LaHf₃N₅ from our own calculations", "solid LaN from our own calculations", "solid La₂AlN₃ (structure by analogy)"]}}, "structure": {"cell": {"a": 3.302, "b": 10.955, "c": 11.208}, "sites": [["La", "4c", 0, 0.1028, 0.25], ["Cu", "4c", 0, 0.8375, 0.25], ["Hf", "8f", 0, 0.3657, 0.0556], ["N", "4a", 0, 0, 0], ["N", "4c", 0, 0.4417, 0.25], ["N", "8f", 0, 0.2634, 0.6051]], "relaxed_in": "r²SCAN", "starting_structure": "a calculated one from the Alexandria database"}, "ground_state": {"method": "r²SCAN", "program": "our DFT code", "energy_above_hull_meV_per_atom": 38, "magnetic_order": "none"}, "notes_on_the_results": {"notes": ["Aligned by the mean electrostatic potential, HSE06's valence-band top lies 0.56 eV below r²SCAN's, and its conduction-band bottom level with r²SCAN's, whose gap is 0.45 eV with the supercell's settings. These values leave out spin–orbit coupling, which hardly changes the ground state's gap. Unless it is said below, a deep level stays put while those edges move, so its depth changes by that edge's shift.", "The level (0/−1) is shallow: no deeper state of its hole was found by a search that began in PBEsol, and a hydrogen-like model with a calculated band mass of 0.65 free-electron masses binds it by under 0.01 eV.", "At a charge of −1, it has 6 N at 1.97 to 2.50 Å, where Hf had 6 N at 2.12 to 2.33 Å.", "By these energies the crystal can't form from N₂ at 1000 K and 1 bar (−1.03 eV for N), so, of the growths that its competing phases allow, the one that needs the least of that gas is taken, whether or not it is the best. These energies put the crystal 38 meV per atom above its competing phases of other formulas, so it is taken as level with them, which narrows the chemical potentials' range or fixes them.", "The remaining notes are on the crystal's structure and ground state.", "In r²SCAN, a gap as narrow as this crystal's is often half the real one, or less."]}, "run_times": {"this_property": ["Our DFT code, r²SCAN single point (16 atoms, 48 k-points): 12 s on 4 vCPUs (AMD EPYC).", "Our DFT code, HSE06 single point with band energies (16 atoms, 96 k-points, bands at 2 k-points): 3.9 min on 16 vCPUs (AMD EPYC).", "Our DFT code, r²SCAN single point with band energies (16 atoms, 96 k-points, bands at 4 k-points): 17 s on 4 vCPUs (AMD EPYC).", "Our DFT code, r²SCAN DFPT permittivity and Born charges with their ground state (16 atoms, 40 k-points): 3.6 min on 16 vCPUs (AMD EPYC).", "Our DFT code, r²SCAN DFPT Γ-point phonons with their ground state (16 atoms, 40 k-points): 23 min on 16 vCPUs (AMD EPYC).", "pydefect, finite-size charge corrections, 9 runs: 2 to 4 s each on 4 vCPUs (Intel Xeon), summing to 24 s.", "Its runs, timed or not, include those on the perfect crystal, and any on an element, but not those behind its hull of competing phases."]}}